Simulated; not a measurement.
{"formula": "C3H5Cl3MnN2", "space_group": "C2/c", "property": "altermagnetism and spin splitting", "method": {"name": "r²SCAN+rVV10", "program": "dft", "known_error": "Its classing of a given order agreed with a second analysis for all 137 antiferromagnets in our tests, so it is as sure as the calculated order and structure."}, "notes": ["These values belong to the calculated collinear order, which may well not be the real one, and another order would have others.", "The remaining notes are on the crystal's structure and ground state.", "Without a U, the gap in r²SCAN+rVV10 of a compound with moments on an open d shell can be several times too narrow.", "r²SCAN+rVV10 can choose the wrong magnetic order, or give one to a crystal that really has none."], "values": {"is_altermagnet": false, "largest_spin_moment_within_a_sphere_μB": 4.38, "best_other_order_less_best_altermagnet_meV_per_magnetic_atom": -4.6}, "structure": {"cell": {"a": 22.297, "b": 3.705, "c": 20.699, "beta": 121.42}, "sites": [["Mn", "8f", 0.2063, 0.0356, 0.2965], ["C", "8f", 0.0155, 0.3941, 0.4281], ["C", "8f", 0.0835, 0.3112, 0.4858], ["C", "8f", 0.1271, 0.434, 0.461], ["N", "8f", 0.0193, 0.4424, 0.8728], ["N", "8f", 0.0866, 0.4186, 0.8928], ["H", "8f", 0.0201, 0.3345, 0.6781], ["H", "8f", 0.0353, 0.3485, 0.0787], ["H", "8f", 0.1005, 0.1796, 0.539], ["H", "8f", 0.0988, 0.3033, 0.8555], ["H", "8f", 0.1833, 0.4254, 0.4871], ["Cl", "8f", 0.0852, 0.0253, 0.2661], ["Cl", "8f", 0.1745, 0.4677, 0.6934], ["Cl", "8f", 0.2418, 0.4629, 0.8903]], "relaxed_in": "r²SCAN+rVV10", "starting_structure": "a measured one from the Crystallography Open Database"}, "ground_state": {"method": "r²SCAN+rVV10", "program": "dft", "energy_above_hull_meV_per_atom": 192, "magnetic_order": "antiferromagnetic"}, "notes_on_the_results": {"notes": ["In the calculated order, spins are opposed in all of the Mn–Mn pairs at 3.70 Å and in half at 3.85 Å. The real crystal's pattern can be another.", "It isn't an altermagnet, since a translation takes one spin's atoms to the other's, which makes the two spins' bands the same at every k-point. Of the orders that were searched, the best altermagnet lies 4.6 meV per Mn higher. That compares the best order of each sort on the structure and k-points of the search's rougher runs, and so leaves out what each gains by relaxing."]}}